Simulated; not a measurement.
{"formula": "Ca10VO4(PO4)5F2", "space_group": "Pm", "property": "effective masses", "method": {"name": "r²SCAN without spin–orbit coupling or phonons, as the bare bands' conductivity masses, averaged over each edge's carriers at 300 K", "program": "The DFT code and BoltzTraP2 26.3.1"}, "notes": ["A carrier's mass is the harmonic mean over directions.", "The distance to the next band is the least at one k-point, among the states within 0.1 eV of the edge.", "A density-of-states mass gives the effective density of states at 300 K, and can lie under the conductivity mass where a band isn't parabolic.", "Values are capped at 50 mₑ. A heavier mass is only rough, and the interpolation's noise can make it far too light.", "Coordinates of k are in the reciprocal axes of the conventional cell.", "The remaining notes are on the crystal's structure and ground state.", "In our tests on thirteen oxides of pentavalent V, the gap in r²SCAN was from 13% narrower than the measured one to 30% wider, and more often wider."], "caution": "Some of these results are doubtful; see the notes after them.", "values": {"electron_mass_mₑ": "over 50", "electron_masses_by_direction_mₑ": {"along b": 46, "at 6° from [101]": "over 50", "at 5° from [10−1]": "over 50"}, "electron_density_of_states_mass_mₑ": 26, "effective_density_of_conduction_states_at_300_K_per_cm3": 3.3e+21, "conduction_bottom_at": "near k = (0, 0.3, 0)", "distance_to_the_next_conduction_band_eV": 0.02, "hole_mass_mₑ": 21, "hole_masses_by_direction_mₑ": {"along b": 11, "at 9° from the normal to the bc plane": 30, "at 9° from c": "over 50"}, "hole_density_of_states_mass_mₑ": 13, "effective_density_of_valence_states_at_300_K_per_cm3": 1.1e+21, "valence_top_at": "near k = (0.25, 0, 0.08)", "distance_to_the_next_valence_band_eV": 0.02}, "structure": {"cell": {"a": 9.405, "b": 6.882, "c": 9.417, "beta": 119.63}, "sites": [["Ca", "1a", 0, 0, 0], ["Ca", "1a", 0.2407, 0, 0.5007], ["Ca", "1a", 0.4841, 0, 0.2568], ["Ca", "1b", 0.242, 0.5, 0.0059], ["Ca", "1b", 0.485, 0.5, 0.4987], ["Ca", "1b", 1.002, 0.5, 0.2528], ["Ca", "2c", 0.5713, 0.2522, 0.9161], ["Ca", "2c", 0.9087, 0.2496, 0.5907], ["V", "1a", 0.8439, 0, 0.2226], ["P", "1a", 0.2688, 0, 0.8864], ["P", "1a", 0.6107, 0, 0.6529], ["P", "1b", 0.2123, 0.5, 0.6206], ["P", "1b", 0.6411, 0.5, 0.2822], ["P", "1b", 0.8684, 0.5, 0.8489], ["O", "1a", 0.0824, 0, 0.7736], ["O", "1a", 0.3596, 0, 0.7871], ["O", "1a", 0.6346, 0, 0.1188], ["O", "1a", 0.7068, 0, 0.8419], ["O", "1a", 0.7267, 0, 0.582], ["O", "1a", 0.929, 0, 0.4301], ["O", "1b", 0.1179, 0.5, 0.7163], ["O", "1b", 0.3977, 0.5, 0.7386], ["O", "1b", 0.5701, 0.5, 0.0957], ["O", "1b", 0.7507, 0.5, 0.9174], ["O", "1b", 0.7723, 0.5, 0.6597], ["O", "1b", 0.8306, 0.5, 0.3735], ["O", "2c", 0.1599, 0.3204, 0.5087], ["O", "2c", 0.3223, 0.1804, 0.9976], ["O", "2c", 0.4986, 0.1801, 0.5962], ["O", "2c", 0.5842, 0.3194, 0.3376], ["O", "2c", 0.9058, 0.1939, 0.1572], ["O", "2c", 0.9807, 0.3203, 0.9037], ["F", "1a", 0.2384, 0, 0.2539], ["F", "1b", 0.2446, 0.5, 0.2509]], "relaxed_in": "r²SCAN", "starting_structure": "a calculated one from the Materials Project"}, "ground_state": {"method": "r²SCAN", "program": "dft", "energy_above_hull_meV_per_atom": 2, "magnetic_order": "none"}, "notes_on_the_results": {"notes": ["Electrons, whose edge lies at a point near k = (0, 0.3, 0): 45.6 mₑ along b, 940 at 6° from [101] and 2000 at 5° from [10−1], with a harmonic mean of 130. Their density-of-states mass, with all bands and valleys, is 26.0 mₑ. At the edge's own wavevector, the next band lies 0.06 eV higher. Among the states within 0.1 eV of the edge, that vertical distance falls to about 0.02 eV.", "Holes, whose edge lies at a point near k = (0.25, 0, 0.08): 10.8 mₑ along b, 30.5 at 9° from the normal to the bc plane and 51 at 9° from c, with a harmonic mean of 20.7. Their density-of-states mass, with all bands and valleys, is 12.7 mₑ. At the edge's own wavevector, the next band lies 0.09 eV lower. Among the states within 0.1 eV of the edge, that vertical distance falls to about 0.02 eV."], "on_the_method": {"known_error": "We have no test on bands as narrow as its electrons' and holes', whose masses depend strongly on the functional, and whose real carriers often hop as small polarons."}}, "run_times": {"this_property": ["r²SCAN single point with band energies, 5 runs (42 atoms, 24 k-points): from 15 s (bands at 2 k-points) to 3.2 min (bands at 320 k-points) on 16 vCPUs (AMD EPYC), summing to 8.5 min.", "BoltzTraP2, band interpolation and Boltzmann transport (42 atoms, 13 bands, 157 irreducible k-points): 4 s on 4 vCPUs (AMD EPYC).", "Together these used 2.3 vCPU-hours."]}}